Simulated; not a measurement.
{"formula": "SrZn4Ga2", "space_group": "Cmmm", "property": "plasma frequency and Fermi velocity", "method": {"name": "r²SCAN", "program": "The DFT code and BoltzTraP2 26.3.1", "known_error": "In our tests on 28 metals, its plasma frequencies missed the measured ones by 13% in the median and were mostly too high, most of all in the magnets Fe and FeSn, at 1.7 and 2.6 times the measured."}, "notes": ["BoltzTraP2 interpolated the bands from 1870 irreducible k-points. The sums over the Fermi surface are at 300 K, without spin–orbit coupling. The plasma frequency is Drude's, unscreened. All electrons are taken to have one mean free path λ, which isn't calculated. Correlations that make electrons heavier are left out."], "values": {"plasma_frequency_eV": 6.23, "rms_fermi_velocity_1e5_m_per_s": 10.1, "resistivity_times_mean_free_path_1e-16_ohm_m2": 13.3, "lowest_plasma_frequency_eV": 5.8, "highest_plasma_frequency_eV": 6.49, "resistivity_times_mean_free_path_along_best_axis_1e-16_ohm_m2": 12.3, "resistivity_times_mean_free_path_along_worst_axis_1e-16_ohm_m2": 15.0}, "structure": {"cell": {"a": 4.253, "b": 14.259, "c": 4.241}, "sites": [["Sr", "2a", 0, 0, 0], ["Zn", "4i", 0, 0.3081, 0], ["Zn", "4j", 0, 0.1896, 0.5], ["Ga", "4j", 0, 0.4089, 0.5]], "relaxed_in": "r²SCAN", "starting_structure": "a calculated one from the Alexandria database"}, "ground_state": {"method": "r²SCAN", "program": "dft", "energy_above_hull_meV_per_atom": 68, "magnetic_order": "none"}, "notes_on_the_results": {"notes": ["The plasma frequency is 6.49 eV along a, 6.37 along c and 5.80 along b, with a root mean square of 6.23. On their own k-mesh, these sums have 0.27 states per eV and atom at the Fermi level.", "The resistivity times λ is 12.3 × 10⁻¹⁶ Ω m² along a, 12.9 along c and 15.0 along b, with a harmonic mean of 13.3."]}, "run_times": {"this_property": ["r²SCAN single point with band energies (7 atoms, 336 k-points, bands at 116 k-points): 17 s on 4 vCPUs (AMD EPYC).", "r²SCAN single point with band energies, 6 runs (7 atoms, 336 k-points): from 5 s (bands at 273 k-points) to 30 s (bands at 1,870 k-points) on 16 vCPUs (AMD EPYC), summing to 81 s.", "BoltzTraP2, band interpolation and Boltzmann transport, 4 runs (7 atoms, 5 bands): from 10 s (688 irreducible k-points) to 25 s (1,870 irreducible k-points) on 4 vCPUs (AMD EPYC), summing to 60 s.", "Together these used 27 vCPU-minutes."]}}